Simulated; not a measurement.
{"material": "amorphous SiO₂/largely crystalline HfO₂ with an oxide layer of 75% Zr and 25% Y", "family": "dipole layers between amorphous silica and largely crystalline hafnia", "design": {"dopant": "Y", "codopant": "Zr", "share": 75}, "added_cations_1e14_per_cm2": {"Y": 1.81, "Zr": 5.44}, "method": "Learned potentials made this structure. NEP89 quenched the two films, and PET-MAD relaxed them, and then, with every mass set to 25 u, melted the middle of the stack at 5000 K, held it at 3200 K for 4.5 ps, cooled it to 1400 K in 9 ps and then to 100 K, and relaxed it. r²SCAN at 500 eV (PAW, Γ point, dipole correction) then relaxed it for up to 12 steps, towards 0.12 eV/Å. Atoms tagged 0 stayed where the potentials put them, and those tagged 2 moved as one body. The undoped stacks' and crystalline oxides' values were calculated beforehand in the DFT code, with the same PAW files. A threshold shift is the vacuum step of a blank, which is the same stack with a layer of HfO₂, less this stack's.", "check_against_measurements": "This method missed its check: for six elements, differences between mean shifts were 0.32 V off, where 0.25 was allowed and predicting no change gives 0.44. That supports a large change's direction, and not its size. The other quantities are unchecked. Measured with Y alone, in other stacks: −0.14 V for 0.1 nm of its oxide, and −0.22 V for 0.7 nm (Zheng et al., IEEE Transactions on Electron Devices, 2022). No measured shift was compared for Zr.", "limits": "There is no silicon channel, gate metal or fixed charge, and the layer was put at the interface by hand. The potentials have no explicit long-range electrostatics. PET-MAD's energies favour large dipoles more than r²SCAN's do, so it probably exaggerates differences between layers. The slab's free faces can set its gap. The melt's height is fixed by an assumed volume for each oxide, which the added thickness mostly repeats.", "note": "This is one small glass. Its step scatters from glass to glass by 0.6 to 1.2 V, depending on the layer, so only the mean of many is a prediction. A state's shares are as the DFT code divides it among the atoms, and another division would give other shares.", "zero_of_the_shifts": "The blank only adds HfO₂ to HfO₂, which should shift nothing, yet its vacuum step lies 0.26 ± 0.05 V from that of the stack with no layer, for an unknown cause. So the zero of these shifts is unsure by about that much, and those from the blank were mostly more negative than the measured ones. This layer's mean shift is negative from the blank and positive from the stack with no layer, so the calculation doesn't show which way it moves a threshold.", "threshold_shift_of_all_cells_V": {"mean": -0.12, "standard_error": 0.061, "cells": 127, "mean_from_the_stack_with_no_layer": 0.141}, "r2SCAN": {"vacuum_step_hafnia_less_silica_eV": -1.089, "slab_gap_eV": 4.296, "highest_filled_state_shares": {"O": 0.94, "Si": 0.0, "Hf": 0.03, "Y": 0.0, "Zr": 0.02}, "lowest_empty_state_shares": {"O": 0.39, "Si": 0.0, "Hf": 0.6, "Y": 0.0, "Zr": 0.01}, "threshold_shift_V": 0.121, "largest_force_left_eV_per_angstrom": 0.095, "dopants": {"Y": {"effective_coordination_number": 5.87, "oxygen_bond_angstrom": 2.336, "share_of_its_oxygens_on_Si": 0.33, "share_of_its_oxygens_on_Hf": 0.67}, "Zr": {"effective_coordination_number": 4.83, "oxygen_bond_angstrom": 2.059, "share_of_its_oxygens_on_Si": 0.48, "share_of_its_oxygens_on_Hf": 0.39}}, "Si_O_Si_bridges": 42, "oxygens_on_one_Si": 12, "O_O_bonds": 0}, "structure_from_the_learned_potentials": {"cell_angstrom": [10.5, 10.5, 29.0], "elements": "O O O Si O O Si O O Si Si Si O O Si Si O Si O Si O Si Si Si O O Si O Si O O O Si Si O O Si O O Si O O Si O O O O O O O O O O Si O Si Si O O Si O O O O O O O O Si O O O O Hf Hf O O O O O O O O Hf Hf O O Hf O O O Hf O O O O Hf Hf O O O O Hf O Hf O O O Hf O Hf Hf O O O O O Hf Hf Hf O O O Hf Hf O O Hf O Hf O O O Hf O Hf O O O O Hf O Hf O O O O Y Zr O Zr Zr Zr O O O O O O Zr O O O O Zr Y O", "tags": "01101111001111000100001000001101110101111011110100001100111001111000101021211221222121121211111111222211122221221211122112212211122222112112221111111111111111111111111", "positions_angstrom": [[9.99, 1.163, 5.214], [6.47, 1.4, 10.582], [2.374, 9.154, 15.666], [6.334, 0.602, 7.003], [10.466, 8.514, 9.136], [4.908, 7.829, 10.746], [5.913, 6.535, 10.869], [0.442, 9.564, 11.395], [8.33, 4.993, 7.706], [7.31, 4.896, 8.97], [10.398, 1.757, 9.114], [4.219, 8.825, 9.623], [8.31, 10.015, 10.879], [0.17, 2.955, 10.19], [10.016, 8.405, 7.594], [2.273, 7.023, 6.824], [2.165, 5.665, 5.926], [9.194, 9.088, 14.806], [5.89, 4.426, 8.29], [10.462, 2.546, 6.003], [2.137, 4.033, 7.995], [7.879, 7.685, 5.78], [3.853, 4.127, 11.186], [8.198, 4.75, 6.089], [9.816, 9.944, 7.093], [5.176, 10.099, 6.451], [4.969, 8.501, 6.673], [7.59, 0.715, 5.985], [4.856, 1.243, 10.724], [6.87, 6.349, 9.563], [8.616, 7.689, 7.218], [4.173, 2.701, 10.434], [9.921, 4.37, 10.495], [9.516, 10.079, 12.035], [2.608, 6.528, 8.349], [8.262, 4.232, 10.143], [9.007, 10.452, 5.768], [3.456, 4.077, 12.757], [2.63, 4.869, 10.444], [7.625, 0.544, 9.807], [1.905, 1.488, 13.484], [3.49, 7.952, 6.229], [2.988, 8.422, 14.315], [9.68, 0.998, 12.768], [8.833, 1.475, 9.335], [4.334, 0.94, 12.212], [8.546, 9.016, 5.017], [9.753, 4.8, 12.063], [6.987, 0.029, 8.368], [0.841, 7.789, 6.873], [8.214, 6.169, 5.246], [1.482, 3.083, 5.642], [2.832, 9.52, 13.132], [3.217, 0.597, 13.332], [6.249, 7.796, 5.935], [5.566, 3.624, 6.891], [1.886, 5.225, 9.08], [5.163, 6.044, 14.444], [0.93, 0.522, 9.333], [2.477, 4.132, 6.41], [10.492, 2.224, 7.585], [6.909, 6.48, 12.148], [4.562, 8.51, 14.815], [2.561, 8.884, 9.74], [5.137, 5.102, 11.014], [5.664, 2.043, 7.204], [4.088, 3.887, 6.263], [4.992, 8.235, 8.262], [1.038, 9.488, 9.902], [6.736, 4.058, 5.842], [0.3, 5.398, 9.536], [9.41, 3.754, 5.659], [3.596, 0.35, 21.97], [9.21, 3.791, 19.841], [2.184, 5.607, 22.454], [4.192, 0.8, 14.661], [2.277, 9.137, 20.37], [8.805, 2.108, 23.934], [8.807, 9.104, 23.935], [2.363, 5.577, 20.39], [1.069, 0.358, 22.169], [6.32, 3.859, 22.17], [0.747, 9.108, 23.981], [6.667, 2.038, 18.27], [10.1, 0.357, 23.562], [10.28, 3.592, 17.846], [7.324, 7.383, 18.672], [2.185, 9.107, 22.455], [2.368, 3.929, 18.244], [8.806, 5.609, 23.937], [9.68, 0.028, 15.386], [6.448, 5.46, 18.687], [7.793, 2.105, 20.185], [4.709, 8.765, 19.714], [7.641, 5.486, 20.373], [4.338, 3.645, 15.598], [3.18, 7.372, 19.78], [8.577, 4.324, 16.286], [8.848, 7.352, 21.977], [3.555, 9.105, 23.928], [8.848, 0.353, 21.978], [0.746, 2.108, 23.982], [6.455, 9.297, 18.836], [6.761, 5.687, 16.713], [1.024, 5.429, 17.737], [6.321, 0.36, 22.169], [3.595, 3.854, 21.971], [1.067, 3.857, 22.166], [4.848, 7.357, 23.556], [10.14, 5.681, 19.488], [7.436, 9.108, 22.462], [2.183, 2.108, 22.454], [7.752, 9.199, 20.415], [5.994, 2.108, 23.983], [2.903, 10.451, 17.945], [7.857, 3.936, 18.319], [2.393, 6.966, 13.956], [4.848, 0.356, 23.555], [10.1, 3.857, 23.56], [1.17, 2.147, 18.153], [1.256, 1.733, 16.26], [1.07, 7.356, 22.168], [6.321, 7.359, 22.171], [3.603, 4.007, 19.787], [4.848, 3.857, 23.555], [5.995, 5.607, 23.983], [4.583, 5.936, 19.236], [9.235, 0.346, 19.77], [7.724, 8.569, 15.253], [7.435, 2.108, 22.461], [3.553, 2.105, 23.925], [3.555, 5.608, 23.926], [0.748, 5.606, 23.981], [10.1, 7.356, 23.56], [5.474, 0.644, 19.335], [8.944, 7.296, 19.889], [3.597, 7.353, 21.97], [1.924, 7.251, 18.161], [9.984, 8.782, 19.2], [8.845, 3.856, 21.978], [7.436, 5.608, 22.463], [5.995, 9.11, 23.982], [3.614, 0.143, 19.84], [0.14, 0.449, 18.326], [7.233, 2.728, 16.294], [6.666, 3.312, 13.536], [9.879, 5.859, 16.684], [0.162, 6.121, 14.597], [0.152, 1.649, 14.529], [4.54, 10.424, 9.811], [6.22, 7.332, 15.544], [7.759, 4.813, 12.847], [5.643, 2.389, 15.055], [9.197, 8.955, 13.179], [5.464, 1.096, 16.804], [2.744, 2.053, 20.058], [7.84, 0.286, 18.282], [10.375, 2.178, 20.034], [1.796, 5.249, 15.81], [4.196, 10.066, 16.364], [10.34, 8.095, 15.414], [8.337, 5.608, 14.536], [5.38, 3.528, 18.961], [9.791, 3.446, 14.923], [3.489, 5.076, 14.491], [0.821, 9.187, 17.288], [5.546, 8.669, 17.09]]}, "structure_after_r2SCAN": {"cell_angstrom": [10.5, 10.5, 29.0], "elements": "O O O Si O O Si O O Si Si Si O O Si Si O Si O Si O Si Si Si O O Si O Si O O O Si Si O O Si O O Si O O Si O O O O O O O O O O Si O Si Si O O Si O O O O O O O O Si O O O O Hf Hf O O O O O O O O Hf Hf O O Hf O O O Hf O O O O Hf Hf O O O O Hf O Hf O O O Hf O Hf Hf O O O O O Hf Hf Hf O O O Hf Hf O O Hf O Hf O O O Hf O Hf O O O O Hf O Hf O O O O Y Zr O Zr Zr Zr O O O O O O Zr O O O O Zr Y O", "tags": "01101111001111000100001000001101110101111011110100001100111001111000101021211221222121121211111111222211122221221211122112212211122222112112221111111111111111111111111", "positions_angstrom": [[9.99, 1.163, 5.214], [6.588, 1.276, 10.621], [2.732, 8.524, 15.336], [6.334, 0.602, 7.003], [10.473, 8.501, 9.126], [4.859, 7.705, 10.721], [5.971, 6.522, 10.883], [0.523, 9.495, 11.362], [8.33, 4.993, 7.706], [7.31, 4.896, 8.97], [10.447, 1.716, 9.104], [4.225, 8.76, 9.622], [8.356, 9.806, 10.777], [0.196, 2.916, 10.182], [10.016, 8.405, 7.594], [2.273, 7.023, 6.824], [2.165, 5.665, 5.926], [9.52, 8.481, 14.569], [5.89, 4.426, 8.29], [10.462, 2.546, 6.003], [2.137, 4.033, 7.995], [7.879, 7.685, 5.78], [4.029, 3.989, 11.071], [8.198, 4.75, 6.089], [9.816, 9.944, 7.093], [5.176, 10.099, 6.451], [4.969, 8.501, 6.673], [7.59, 0.715, 5.985], [4.979, 1.144, 10.694], [6.876, 6.353, 9.539], [8.616, 7.689, 7.218], [4.347, 2.592, 10.287], [9.955, 4.326, 10.519], [9.528, 9.811, 11.968], [2.608, 6.528, 8.349], [8.274, 4.238, 10.149], [9.007, 10.452, 5.768], [3.539, 3.691, 12.575], [2.88, 4.854, 10.354], [7.702, 0.43, 9.794], [1.997, 0.939, 13.247], [3.49, 7.952, 6.229], [3.37, 7.89, 13.952], [9.591, 0.666, 12.81], [8.903, 1.379, 9.36], [4.486, 0.846, 12.194], [8.546, 9.016, 5.017], [9.759, 4.692, 12.083], [6.987, 0.029, 8.368], [0.841, 7.789, 6.873], [8.214, 6.169, 5.246], [1.482, 3.083, 5.642], [3.174, 9.066, 12.823], [3.376, 0.152, 13.169], [6.249, 7.796, 5.935], [5.566, 3.624, 6.891], [1.957, 5.212, 9.099], [5.64, 5.374, 14.039], [0.996, 0.494, 9.297], [2.477, 4.132, 6.41], [10.492, 2.224, 7.585], [6.985, 6.575, 12.124], [4.954, 7.948, 14.445], [2.583, 8.85, 9.684], [5.372, 4.953, 11.105], [5.664, 2.043, 7.204], [4.088, 3.887, 6.263], [4.992, 8.235, 8.262], [1.078, 9.457, 9.865], [6.736, 4.058, 5.842], [0.404, 5.369, 9.644], [9.41, 3.754, 5.659], [3.991, -0.397, 21.649], [9.585, 3.055, 19.509], [2.578, 4.859, 22.134], [4.306, 0.255, 14.516], [2.648, 8.4, 20.055], [9.199, 1.361, 23.613], [9.201, 8.357, 23.615], [2.718, 4.839, 20.072], [1.463, -0.39, 21.848], [6.714, 3.111, 21.849], [1.142, 8.36, 23.66], [7.032, 1.324, 17.91], [10.495, -0.391, 23.241], [10.749, 2.886, 17.761], [7.691, 6.648, 18.358], [2.58, 8.359, 22.134], [2.788, 3.237, 17.9], [9.2, 4.861, 23.616], [10.169, -0.671, 15.215], [6.786, 4.738, 18.421], [8.167, 1.392, 19.817], [5.067, 8.035, 19.384], [8.022, 4.744, 20.061], [4.656, 3.071, 15.312], [3.512, 6.633, 19.45], [8.637, 3.817, 15.895], [9.243, 6.604, 21.656], [3.949, 8.357, 23.607], [9.243, -0.395, 21.658], [1.141, 1.36, 23.662], [6.824, 8.554, 18.504], [6.915, 5.058, 16.444], [1.328, 4.686, 17.436], [6.715, -0.388, 21.848], [3.99, 3.107, 21.651], [1.462, 3.109, 21.846], [5.243, 6.609, 23.236], [10.504, 4.99, 19.2], [7.831, 8.361, 22.141], [2.578, 1.361, 22.133], [8.118, 8.471, 20.091], [6.389, 1.36, 23.662], [3.226, 9.801, 17.656], [8.231, 3.265, 17.939], [2.843, 6.422, 13.59], [5.242, -0.391, 23.234], [10.495, 3.109, 23.24], [1.582, 1.409, 17.975], [1.572, 1.195, 16.029], [1.464, 6.609, 21.848], [6.716, 6.611, 21.85], [3.975, 3.293, 19.453], [5.243, 3.109, 23.235], [6.39, 4.859, 23.663], [4.938, 5.2, 18.97], [9.594, -0.382, 19.432], [8.083, 8.049, 15.178], [7.83, 1.361, 22.14], [3.948, 1.358, 23.604], [3.95, 4.861, 23.605], [1.143, 4.858, 23.66], [10.495, 6.609, 23.24], [5.837, -0.089, 18.969], [9.313, 6.576, 19.568], [3.992, 6.605, 21.649], [2.264, 6.523, 17.842], [10.341, 8.057, 18.852], [9.24, 3.108, 21.658], [7.83, 4.86, 22.142], [6.389, 8.362, 23.662], [4.002, -0.607, 19.535], [0.483, -0.257, 17.986], [7.525, 2.07, 15.915], [6.82, 2.929, 13.283], [10.132, 5.104, 16.416], [0.343, 5.337, 14.239], [0.366, 1.153, 14.427], [4.596, 10.338, 9.816], [6.605, 6.745, 15.197], [7.528, 4.653, 12.675], [5.882, 1.773, 14.714], [9.273, 8.554, 12.962], [5.808, 0.44, 16.449], [3.11, 1.322, 19.747], [8.186, -0.442, 17.939], [10.735, 1.395, 19.798], [2.09, 4.664, 15.483], [4.524, 9.416, 16.105], [10.636, 7.37, 14.991], [8.387, 5.259, 14.346], [5.768, 2.803, 18.657], [10.051, 3.031, 14.657], [3.811, 4.588, 14.301], [1.125, 8.485, 16.92], [5.846, 7.966, 16.782]]}, "run_times": ["melt and quench of 2 cells with the learned potential PET-MAD, 64 runs (167 atoms): 2,131 to 6,857 s each on 4 vCPUs (AMD EPYC, Intel Xeon).", "r²SCAN relaxation, 127 runs (167 atoms): 118 to 1,053 s each on 16 vCPUs (AMD EPYC, Intel Xeon).", "HSE06 single point, 4 runs (167 atoms): 379 to 1,100 s each on 16 vCPUs (AMD EPYC)."]}